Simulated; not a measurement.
{"formula": "Ca2Mg(CO3)3", "space_group": "P31c", "property": "refractive index and optical absorption", "method": {"name": "r²SCAN by independent particles, moved to HSE06's gap, without excitons, local fields, phonons or spin–orbit coupling", "program": "dft", "known_error": "In our tests on 54 crystals with direct gaps over 1.2 eV, it missed the refractive index measured below the gap by 3% on average, while Abbe numbers were about a quarter too high, and absorption near the edge was often only half the measured."}, "notes": ["Local fields, which are strong in a molecule or a molecular ion, would lower the index most along its bonds, and can halve the birefringence, though they hardly changed a carbonate's.", "The onsets share the error of HSE06's gap. In our tests on 19 crystals other than halides to which it gave over 6 eV, HSE06 missed the measured gap, mostly an edge of absorption, by 0.65 eV on average, and was usually too narrow.", "The remaining notes are on the crystal's structure and ground state.", "The gap in r²SCAN is typically 20 to 30% too narrow, by our tests."], "values": {"refractive_index_at_long_wavelengths": 1.62, "electronic_permittivity": 2.63, "refractive_index_at_589_nm": 1.64, "refractive_index_at_589_nm_by_polarisation": {"across c": 1.69, "along c": 1.52}, "birefringence_at_long_wavelengths": 0.16, "birefringence_at_589_nm": 0.167, "abbe_number": 68, "onset_of_direct_absorption_at_1_per_μm_eV": 7.21, "onset_above_band_gap_eV": 0.52, "onset_of_direct_absorption_at_10_per_μm_eV": 8.37, "direct_absorption_at_589_nm_per_μm": 0, "efficiency_of_an_ideal_solar_cell_0.5_μm_thick_by_direct_absorption_percent": 0.0}, "structure": {"cell": {"a": 4.843, "c": 16.598}, "sites": [["Ca", "2a", 0, 0, 0], ["Ca", "2b", "1/3", "2/3", 0.1816], ["Mg", "2b", "1/3", "2/3", 0.8394], ["C", "2a", 0, 0, 0.2667], ["C", "2b", "1/3", "2/3", 0.4115], ["C", "2b", "1/3", "2/3", 0.5936], ["O", "6c", 0.0389, 0.2827, 0.7657], ["O", "6c", 0.0516, 0.6305, 0.4129], ["O", "6c", 0.0725, 0.6752, 0.5933]], "relaxed_in": "r²SCAN", "starting_structure": "a calculated one from the Materials Project"}, "ground_state": {"method": "r²SCAN", "program": "dft", "energy_above_hull_meV_per_atom": 12, "magnetic_order": "none"}, "notes_on_the_results": {"notes": ["Every transition is moved up by 1.35 eV, which makes the least direct gap 7.16 eV, as in HSE06. The band gap in HSE06 is 6.69 eV, and without phonons nothing is absorbed between the two.", "The transition across r²SCAN's least direct gap, at Γ, is weak: its Kane energy 2|p|²/m is 0.03 eV, as a mean over polarisations (0.00 across c and 0.08 along c). The first transition at that point whose mean Kane energy is 1 eV or more lies 1.04 eV higher.", "Up to 14 eV, the mean ε₂, smoothed, has peaks of 6.5 at 9.1 eV and 2.6 at 10.7 eV."]}, "run_times": {"this_property": ["HSE06 single point with band energies (30 atoms, 32 k-points, bands at 2 k-points): 68 s on 16 vCPUs (AMD EPYC).", "r²SCAN single point with independent-particle optics, 2 runs (30 atoms, 75 k-points): 56 s (1 k-point for the optics, 76 empty bands) and 12 min (104 empty bands) on 4 vCPUs (AMD EPYC).", "Together these used 70 vCPU-minutes."]}}